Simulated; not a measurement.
{"formula": "AuGeTe", "space_group": "Pmn2_1", "property": "plasma frequency and Fermi velocity", "method": {"name": "r²SCAN+rVV10", "program": "The DFT code and BoltzTraP2 26.3.1", "known_error": "In our tests on 28 metals, its plasma frequencies missed the measured ones by 13% in the median and were mostly too high, most of all in the magnets Fe and FeSn, at 1.7 and 2.6 times the measured."}, "notes": ["BoltzTraP2 interpolated the bands from 576 irreducible k-points. The sums over the Fermi surface are at 300 K, without spin–orbit coupling. The plasma frequency is Drude's, unscreened. All electrons are taken to have one mean free path λ, which isn't calculated. Correlations that make electrons heavier are left out."], "values": {"plasma_frequency_eV": 3.72, "rms_fermi_velocity_1e5_m_per_s": 6.62, "resistivity_times_mean_free_path_1e-16_ohm_m2": 25.5, "lowest_plasma_frequency_eV": 1.42, "highest_plasma_frequency_eV": 5.02, "resistivity_times_mean_free_path_along_best_axis_1e-16_ohm_m2": 15.6, "resistivity_times_mean_free_path_along_worst_axis_1e-16_ohm_m2": 109}, "structure": {"cell": {"a": 4.167, "b": 8.389, "c": 4.39}, "sites": [["Au", "2a", 0, 0.1867, 0], ["Ge", "2a", 0, 0.892, 0.2027], ["Te", "2a", 0, 0.659, 0.7854]], "relaxed_in": "r²SCAN+rVV10", "starting_structure": "a calculated one from the Alexandria database"}, "ground_state": {"method": "r²SCAN+rVV10", "program": "dft", "energy_above_hull_meV_per_atom": 38, "magnetic_order": "none"}, "notes_on_the_results": {"notes": ["The plasma frequency is 5.02 eV along a, 3.77 along c and 1.42 along b, with a root mean square of 3.72. On their own k-mesh, these sums have 0.31 states per eV and atom at the Fermi level.", "The resistivity times λ is 15.6 × 10⁻¹⁶ Ω m² along a, 22.4 along c and 109 along b, with a harmonic mean of 25.5."]}, "run_times": {"this_property": ["r²SCAN+rVV10 single point with band energies (6 atoms, 294 k-points, bands at 92 k-points): 25 s on 4 vCPUs (AMD EPYC).", "r²SCAN+rVV10 single point with band energies, 4 runs (6 atoms, 294 k-points): from 12 s (bands at 243 k-points) to 18 s (bands at 576 k-points) on 16 vCPUs (AMD EPYC), summing to 56 s.", "BoltzTraP2, band interpolation and Boltzmann transport, 3 runs (6 atoms, 2 bands): from 4 s (92 irreducible k-points) to 6 s (576 irreducible k-points) on 4 vCPUs, summing to 14 s.", "Together these used 18 vCPU-minutes."]}}